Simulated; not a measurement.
{"formula": "ZnCrP2O7", "space_group": "P2_1/c", "property": "refractive index and optical absorption", "method": {"name": "r²SCAN+U by independent particles, moved to HSE06's gap, without excitons, local fields, phonons or spin–orbit coupling", "program": "dft", "known_error": "We have no test on magnets, and in our tests on 54 other crystals with direct gaps over 1.2 eV, it missed the refractive index measured below the gap by 3% on average."}, "notes": ["In a magnet one shift for all transitions is crude, and those within an ion's own shell, which colour many such crystals, are missing.", "The onsets share the error of HSE06's gap. In our tests on 44 magnetic insulators of 3d metals, HSE06 missed the measured gap, mostly an edge of absorption, by 0.7 eV on average, and was usually too wide.", "Coordinates of k are in the reciprocal axes of the conventional cell.", "The remaining notes are on the crystal's structure and ground state.", "In our tests on oxides, the gap in r²SCAN with a U missed measured ones by 0.5 eV on average, and was about as often too wide as too narrow.", "r²SCAN+U can choose the wrong magnetic order, or give one to a crystal that really has none."], "caution": "The crystal's structure or ground state is in some doubt; see the notes after the results.", "structure": {"cell": {"a": 7.026, "b": 8.318, "c": 9.218, "beta": 109.81}, "sites": [["Zn", "4e", 0.1887, 0.0658, 0.3134], ["Cr", "4e", 0.2604, 0.062, 0.8886], ["P", "4e", 0.0403, 0.7277, 0.9735], ["P", "4e", 0.431, 0.7435, 0.2515], ["O", "4e", 0.0035, 0.0883, 0.6374], ["O", "4e", 0.0472, 0.611, 0.3939], ["O", "4e", 0.1124, 0.2424, 0.4409], ["O", "4e", 0.2557, 0.6898, 0.095], ["O", "4e", 0.3795, 0.5963, 0.8022], ["O", "4e", 0.3801, 0.2504, 0.2964], ["O", "4e", 0.4492, 0.6099, 0.3675]], "relaxed_in": "r²SCAN+U (U = 1 eV on Cr)", "starting_structure": "a calculated one from the Materials Project"}, "values": {"refractive_index_at_long_wavelengths": 1.68, "electronic_permittivity": 2.81, "refractive_index_at_589_nm": 1.69, "refractive_index_at_589_nm_by_polarisation": {"at 40° from c": 1.67, "at 20° from a": 1.7, "along b": 1.71}, "birefringence_at_long_wavelengths": 0.037, "birefringence_at_589_nm": 0.039, "abbe_number": 64, "onset_of_direct_absorption_at_1_per_μm_eV": 3.89, "onset_above_band_gap_eV": 0.05, "onset_of_direct_absorption_at_10_per_μm_eV": 7.41, "direct_absorption_at_589_nm_per_μm": 0, "efficiency_of_an_ideal_solar_cell_0.5_μm_thick_by_direct_absorption_percent": 0.1}, "ground_state": {"method": "r²SCAN+U", "program": "dft", "energy_above_hull_meV_per_atom": 40, "magnetic_order": "antiferromagnetic", "kind_of_order_is_decided_in_this_method": false}, "notes_on_the_results": {"notes": ["Every transition is moved up by 1.67 eV, which makes the least direct gap 3.86 eV, as in HSE06. The band gap in HSE06 is 3.84 eV, and without phonons nothing is absorbed between the two.", "The transition across r²SCAN+U's least direct gap, at the zone-boundary point k = (0.5, 0, 0), is forbidden or nearly so: its Kane energy 2|p|²/m is under 0.01 eV. No transition at that point up to 3.0 eV higher has a mean Kane energy of 1 eV.", "Some polarisation reaches 1 per μm at 3.86 eV, and each has done so by 4.08 eV. But they don't all reach it at once until 5.37 eV.", "The remaining notes are on the crystal's structure and ground state.", "Another structure of this formula, one from the Materials Project in space group P-1, lies 13 meV per atom below the crystal.", "The magnetic order is undecided, since the lowest states are too close to rank with confidence."]}, "run_times": {"this_property": ["HSE06 single point with band energies (44 atoms, 20 k-points, bands at 6 k-points, spin-polarised): 95 s on 32 vCPUs (AMD EPYC).", "r²SCAN+U single point with independent-particle optics (44 atoms, 72 k-points, 36-point k-mesh for the optics, 292 bands, k·p interpolation between the k-points, spin-polarised): 2.3 min on 16 vCPUs (AMD EPYC).", "r²SCAN+U single point with independent-particle optics (44 atoms, 72 k-points, 1 k-point for the optics, 79 empty bands, spin-polarised): 2.6 min on 16 vCPUs (AMD EPYC).", "Together these used 2.2 vCPU-hours."]}}